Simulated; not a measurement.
{"formula": "Mg4CdS5", "space_group": "I-4m2", "property": "electronic permittivity and Born charges", "method": {"name": "HSE06 perturbation theory, with the ions held, on the structure from r²SCAN", "program": "dft", "known_error": "In our tests of HSE06 on 19 crystals without moments, the electronic permittivity was typically 2% from the measured one, and at worst 35% too low."}, "notes": ["Those differ slightly, which adds to the error of any difference between the runs, and can by itself fail a check.", "The indices and the reflectance, at normal incidence, hold well below the gap and above the vibrations, and the polarisability is by Clausius and Mossotti's relation. A single permittivity is a mean over directions, and the single index and the reflectance follow from the mean electronic permittivity. The principal indices are listed lowest first, and the birefringence is their spread.", "Tensors have x along a and y in the plane of a and b, and a Born tensor is that of the atom at its site's listed position, with a row for each direction of the field. An element's sites are numbered in the structure's order.", "The structure's stability wasn't tested in HSE06.", "The remaining notes are on the crystal's structure and ground state.", "The gap in r²SCAN is typically 20 to 30% too narrow, by our tests."], "caution": "Some of these results are doubtful; see the notes after them.", "values": {"electronic_permittivity": 3.99, "refractive_index": 2.0, "principal_refractive_indices": [1.994, 1.999, 1.999], "birefringence": 0.005, "reflectance_below_the_gap": 0.111, "electronic_polarisability_Å3_per_formula_unit": 27.7, "electronic_permittivity_tensor": [[4.0, 0, 0], [0, 4.0, 0], [0, 0, 3.98]], "born_charges_e": [{"site": "Mg1", "mean": 1.94, "tensor": [[1.91, 0, 0], [0, 1.91, 0], [0, 0, 2.01]]}, {"site": "Mg2", "mean": 1.91, "tensor": [[1.86, 0, 0], [0, 1.92, 0], [0, 0, 1.94]]}, {"site": "Cd", "mean": 2.03, "tensor": [[2.13, 0, 0], [0, 2.13, 0], [0, 0, 1.84]]}, {"site": "S1", "mean": -1.95, "tensor": [[-1.92, 0, 0], [0, -1.92, 0], [0, 0, -2.01]]}, {"site": "S2", "mean": -1.94, "tensor": [[-1.86, 0, 0], [0, -2.1, 0], [0, 0, -1.87]]}, {"site": "S3", "mean": -1.95, "tensor": [[-1.92, 0, 0], [0, -1.93, 0], [0, 0, -2.0]]}]}, "structure": {"cell": {"a": 4.037, "c": 28.479}, "sites": [["Mg", "4e", 0, 0, 0.2009], ["Mg", "4e", 0, 0, 0.3974], ["Cd", "2a", 0, 0, 0], ["S", "2c", 0, 0.5, 0.25], ["S", "4f", 0, 0.5, 0.054], ["S", "4f", 0, 0.5, 0.6518]], "relaxed_in": "r²SCAN", "starting_structure": "a calculated one, made by putting other elements into a structure from the Materials Project or the Crystallography Open Database and relaxing it with the learned potential PET-OMat"}, "ground_state": {"method": "r²SCAN", "program": "dft", "energy_above_hull_meV_per_atom": 27, "magnetic_order": "none"}, "notes_on_the_results": {"notes": ["The field's k-mesh was a little too coarse. So HSE06's response is corrected by two thirds of the change that r²SCAN shows from that mesh to a converged one, since HSE06's electronic permittivity changed by about that share in our tests. Uncorrected, the mean electronic permittivity is 3.96.", "The remaining notes are on the crystal's structure and ground state.", "Another structure of this formula, one from Alexandria in space group P3m1, lies 6 meV per atom below the crystal."]}, "run_times": {"this_property": ["HSE06 single point (10 atoms, 25 k-points): 11 s on 16 vCPUs (AMD EPYC).", "HSE06 DFPT permittivity and Born charges with their ground state (10 atoms, 25 k-points): 4.8 min on 16 vCPUs (AMD EPYC).", "r²SCAN DFPT permittivity and Born charges with their ground state (10 atoms, 25 k-points): 62 s on 4 vCPUs (AMD EPYC).", "r²SCAN DFPT permittivity and Born charges with their ground state (10 atoms, 49 k-points, further k-points of its own for the field's response): 43 s on 4 vCPUs (AMD EPYC).", "Together these used 87 vCPU-minutes."]}}